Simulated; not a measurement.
{"title": "HF breaking the Si–O back bond of (*O)₃Si(OCH₃), with a second HF as the proton's relay, on α-cristobalite SiO₂(101) with 4.9 OCH₃ per nm²", "sort": "cleavage of a back bond", "process": "chemical etching, by neutral molecules or atoms in a vacuum, with no ions, light or solvent", "equation": "(*O)₃Si(OCH₃) + HF(g) + HF(g) → (*O)₂SiF(OCH₃) + *OH + HF(g)", "notation": "A star marks an atom that is bound to the rest of the solid, a dot a dangling bond, and (g) one molecule or atom in the gas.", "surface": "α-cristobalite SiO₂(101) with 4.9 OCH₃ per nm².", "molecules": ["HF, hydrogen fluoride"], "series": [{"series": "A molecule breaks one of a surface atom's bonds (the etchant: HF; the surface: α-cristobalite SiO₂(101) with 4.9 OCH₃ per nm²; the site: 1; the bond: to *O (a back bond); the atom's end groups: (OCH₃); the atom's bonds to the solid: 3)", "what_changes": "the proton's relay", "here": "HF"}], "method": {"slab": "The slab was cut from the bulk crystal, with two sheets of tetrahedra. Its lowest layers are held at the bulk's places, and their cut bonds are capped with H. Its top was annealed with the learned potential PET-MAD-S 1.6, and r²SCAN+rVV10 then chose among several forms. For this record DFT relaxed all but the 40 held atoms of the slab's 136 (Si₃₂C₈H₃₂O₆₄), in a periodic cell of 12.86 by 12.86 Å at 99° (1.63 nm²) that is 25 Å high. The cell's sides and the held atoms' places were set beforehand, with our DFT code, another plane-wave PAW code.", "dft": "Plane-wave PAW DFT in VASP 6.6.1, with a cutoff of 500 eV, the Γ point alone, Gaussian smearing of 0.01 eV and a dipole correction. Each gas is one molecule in a box, at the same cutoff. The PAW datasets are VASP's C_GW_new, F_GW_new, H_GW, O_GW_new and Si, whose projectors are applied in real space on slabs. Structures were converged on r²SCAN+rVV10's own forces, to 0.03 eV/Å unless a doubt says otherwise, by our optimiser, in which a learned potential only chooses the next point. Each energy is then a single point from a fresh start, with its total moment held at a whole number. Where a closed shell on a slab had orbitals that polarise easily, or a narrow gap, a start with opposed moments was tried too, and a triplet if that won, if the gap was narrow or, in r²SCAN+rVV10, if one atom had filled and empty levels close together. A molecule with a small gap was tried at other total moments. Other methods began from r²SCAN+rVV10's moments, and on a slab kept an open shell's total. The lowest state is given, and that search can miss a lower one. The values in HSE06-D3(BJ), rev-vdW-DF2 and RPBE are such single points on r²SCAN+rVV10's structures, and not those methods' own minima or saddles. RPBE has no dispersion term, so can put a state that dispersion binds, as it does a large adsorbed molecule, far too high. Short launches in RPBE start each run, seed its spins, and print the charges of r²SCAN+rVV10's orbitals, which they then hold still. Their energies and forces, of which VASP can warn, aren't used. HSE06's exact exchange is on VASP's coarser grid (PRECFOCK = Fast), which by an estimate puts about 1% of such cases off by 0.02 to 0.05 eV, or over 10% of a small value.", "search": "Paths were searched with the potential PET-MAD (PET-MAD-S 1.6, learned from r²SCAN without spin), with D3(BJ) added. From 3 choices of reacting atoms it relaxed 179 poses with the bonds half made, tried to climb from 26 of them to saddles, and drove the bonds from 16 other starts, and found 37 paths, repeats included. 4 of the lowest paths were then tried in DFT. The record gives one that runs downhill from the gas if there is one, and otherwise the lowest, preferring those without side reactions. Each saddle has a negative curvature in DFT, and was followed down on both sides. A lower path, or another reaction altogether, may exist. Any barrier between the gas and the path's start wasn't searched for in DFT. Beside those counts, a second search from 40 new starts, with another learned potential, offered DFT one further path. The lowest product was also sought by a second search, from new starts. Adsorbed forms were then sought again, by 236 relaxations on PET-MAD, this time also keeping those in which a proton passes to a base. DFT relaxed none of the new forms.", "clusters": "A value “on a cluster” is the slab's in HSE06-D3(BJ), plus the named method's less HSE06-D3(BJ)'s on H8F2O4Si2, which is cut from each structure around the reacting atoms, with H on its 6 cut bonds. A gas is its own cluster. Those runs are PySCF's, all-electron and scalar-relativistic (X2C), with density fitting and no counterpoise correction. The functionals are in x2c-TZVPPall with added diffuse functions, and the VV10 and rVV10 terms are evaluated on densities that were converged without them. CCSD(T) is on restricted Hartree–Fock orbitals in x2c-TZVPPall, with a frozen core, and without the empty natural orbitals that MP2 and HSE06 hardly fill. MP2 adds those orbitals and the step to x2c-QZVPPall with diffuse functions, without extrapolating. Whatever the cluster leaves out, such as most of a molecule's binding by dispersion, stays the hybrid's. As a test of the cut, the change from r²SCAN+rVV10 to HSE06-D3(BJ) in the barrier differs by 0.01 eV between cluster and slab, or 1% of that value. In six steps of deposition, ωB97M-V's values on a cluster lay a mean 0.07 eV (6%) from its values on the whole slab in our DFT code, mostly binding more, and 0.19 eV (25%) for one adsorption.", "zero_point_terms": "They are harmonic, from the vibrations of 10 atoms at and around the reacting bonds, with all the others held. DFT's are from central differences of 0.03 Å, which soften the turning of an X–H, so that a free H₂'s or HF's reads up to about 200i cm⁻¹. "}, "known_errors": ["Where 17 saddles from the same search were set against experiments, mostly for small molecules on silicon and metals, r²SCAN+rVV10's energy from the gas was off by 0.38 eV on average (70% of their mean size), and too low in 16. Against seven measured activation energies of eliminations from silanes, halodisilanes and germanes in the gas, r²SCAN+rVV10 with zero-point terms was off by 0.18 eV on average (8%), and missed our mark on the changes between like reactions (0.28 eV off, or about 100% of their mean size). On those molecules ωB97M-V (7%) and CCSD(T) (5%) met our marks. The highest step of one atom's removal didn't predict the measured activation energies of eight whole etches of Si and SiO₂, and missed our mark. Three of those, all by halogens or their atoms, had a stage for which no path to a stable product was found, and the other five were off by 0.8 eV on average (about 80%). These checks, and any counts of repeated searches, are from calculations in our DFT code, another code. The quickest 26 of 28 steps that were searched afresh in both codes had the same sort of outcome, though in one a search found only a part of the path. Their r²SCAN+rVV10 barriers and other energies differed by a mean 0.018 eV (under 2%), and by at most 0.05 eV but for two reaction energies (0.13 and 0.28 eV), whose searches probably found different products. The other 2 weren't compared.", "In a random 44 steps with a whole barrier, a harder search from another seed moved that by a mean 0.04 eV (3%), and lowered no highest saddle by over 0.05 eV, but in two it found only a barrier 0.3 or 0.5 eV (5 or 48%) higher. Of eight with a partial or stray path, it lowered one by 1.05 eV (75% of those barriers' mean). Of 11 with no barrier, it gave a saddle in one. ", "Energies are electronic ones, extrapolated to no smearing, with no zero-point, thermal or entropy terms and no spin–orbit coupling. They hold for this slab and coverage, and the slab's size wasn't varied for this case.", "A lower adsorbed form may still lie nearby. "], "reacting_bonds": {"mechanism_searched": "The reacting Si atom gains F, and the O atom from which it parts gains H. The proton goes by way of a second HF, which takes it and gives up one of its own.", "site_and_mechanism": "by a relay", "bonds_to_form": ["Si81–F137", "F139–H138", "O85–H140"], "bonds_to_break": ["F137–H138", "F139–H140", "Si81–O85"]}, "outcome": "One saddle was found on the path. The step's largest rise is from the adsorbed complex to the products apart.", "values": [{"quantity": "barrier", "definition": "The energy of the saddle less that of the adsorbed complex. The path itself starts 0.17 eV above the latter, and no barrier between those two was calculated.", "eV": {"r²SCAN+rVV10": 1.15, "CCSD(T) on a cluster": 1.41, "HSE06-D3(BJ)": 1.32, "rev-vdW-DF2": 1.11, "RPBE": 1.43, "ωB97M-V on a cluster": 1.27}, "agreement": "The slab's 3 methods with dispersion span 0.21 eV, or 18% of r²SCAN+rVV10's value.", "zero_point_term_to_add_eV": {"r²SCAN+rVV10": -0.05}}, {"quantity": "saddle's energy from the gas", "definition": "The energy of the saddle less that of the reactants apart. It's negative where the saddle lies below the gas's level.", "eV": {"r²SCAN+rVV10": 0.1, "CCSD(T) on a cluster": 0.59, "HSE06-D3(BJ)": 0.4, "rev-vdW-DF2": 0.16, "RPBE": 0.95, "ωB97M-V on a cluster": 0.41}, "agreement": "The slab's 3 methods with dispersion agree on the sign, and span 0.30 eV. RPBE, without dispersion, has the same sign as r²SCAN+rVV10.", "zero_point_term_to_add_eV": {"r²SCAN+rVV10": 0.11}}, {"quantity": "reverse barrier", "definition": "The energy of the saddle less that of the path's end.", "eV": {"r²SCAN+rVV10": 0.25, "CCSD(T) on a cluster": 0.43, "HSE06-D3(BJ)": 0.26, "rev-vdW-DF2": 0.05, "RPBE": -0.12, "ωB97M-V on a cluster": 0.31}, "agreement": "The slab's 3 methods with dispersion span 0.21 eV, or 84% of r²SCAN+rVV10's value. RPBE, without dispersion, has the opposite sign to r²SCAN+rVV10.", "zero_point_term_to_add_eV": {"r²SCAN+rVV10": -0.08}}, {"quantity": "largest rise", "definition": "Each method's own largest rise from one state to a later one, between the reactants and the products, among the states that it calculated. In r²SCAN+rVV10 it's from the adsorbed complex to the products apart. In r²SCAN+rVV10 its surface after the step lies 0.75 eV above the lowest product found, so a better way to the gas may need up to that much less.", "eV": {"r²SCAN+rVV10": 1.33, "CCSD(T) on a cluster": 1.41, "HSE06-D3(BJ)": 1.42, "rev-vdW-DF2": 1.44, "RPBE": 1.71, "ωB97M-V on a cluster": 1.32}, "agreement": "The slab's 3 methods with dispersion span 0.11 eV, or 8% of r²SCAN+rVV10's value.", "zero_point_term_to_add_eV": {"r²SCAN+rVV10": -0.06}}, {"quantity": "adsorption energy", "definition": "The energy of the adsorbed complex less that of the reactants apart. It's negative where the gas binds, before it reacts. Only places near the reacting sites were searched.", "eV": {"r²SCAN+rVV10": -1.05, "CCSD(T) on a cluster": -0.82, "HSE06-D3(BJ)": -0.92, "rev-vdW-DF2": -0.95, "RPBE": -0.48, "ωB97M-V on a cluster": -0.86}, "agreement": "The slab's 3 methods with dispersion agree on the sign, and span 0.13 eV, or 12% of r²SCAN+rVV10's value. RPBE, without dispersion, has the same sign as r²SCAN+rVV10.", "zero_point_term_to_add_eV": {"r²SCAN+rVV10": 0.15}}, {"quantity": "reaction energy", "definition": "The energy of the products apart less that of the reactants apart. It's negative where the step releases energy. The surface after was relaxed from this path's end, and may not be in its lowest form.", "eV": {"r²SCAN+rVV10": 0.28, "CCSD(T) on a cluster": 0.51, "HSE06-D3(BJ)": 0.5, "rev-vdW-DF2": 0.48, "RPBE": 1.23, "ωB97M-V on a cluster": 0.46}, "agreement": "The slab's 3 methods with dispersion agree on the sign, and span 0.22 eV, or 79% of r²SCAN+rVV10's value. RPBE, without dispersion, has the same sign as r²SCAN+rVV10.", "zero_point_term_to_add_eV": {"r²SCAN+rVV10": 0.09}}, {"quantity": "reaction energy to the lowest product found", "definition": "The same equation's energy, to the lowest product of a separate search over sites and conformers, which a learned potential proposed and DFT relaxed. No path to that product was calculated. This case's series take this value. Its route or site: by a relay. In it O57 is bonded to H140 and Si53; Si81 is bonded to F137, O117, O78 and O85; F137 is bonded to Si81; H140 is bonded to O57.", "eV": {"r²SCAN+rVV10": -0.47, "HSE06-D3(BJ)": -0.26, "rev-vdW-DF2": -0.33, "RPBE": 0.22}, "agreement": "The slab's 3 methods with dispersion agree on the sign, and span 0.21 eV, or 45% of r²SCAN+rVV10's value. RPBE, without dispersion, has the opposite sign to r²SCAN+rVV10."}, {"quantity": "reaction energy before anything leaves", "definition": "The energy of the path's end less that of the reactants apart.", "eV": {"r²SCAN+rVV10": -0.15, "CCSD(T) on a cluster": 0.17, "HSE06-D3(BJ)": 0.14, "rev-vdW-DF2": 0.1, "RPBE": 1.07, "ωB97M-V on a cluster": 0.1}, "agreement": "The slab's 3 methods with dispersion disagree on the sign, and span 0.29 eV, or 193% of r²SCAN+rVV10's value. RPBE, without dispersion, has the opposite sign to r²SCAN+rVV10. CCSD(T) on a cluster has the opposite sign to r²SCAN+rVV10. ωB97M-V on a cluster has the opposite sign to r²SCAN+rVV10.", "zero_point_term_to_add_eV": {"r²SCAN+rVV10": 0.18}}, {"quantity": "desorption energy of what leaves", "definition": "The energy of the products apart less that of the path's end. It includes the surface's relaxation afterwards, and no barrier to it was searched for. In r²SCAN+rVV10 its surface after the step lies 0.75 eV above the lowest product found, so a better way to the gas may need up to that much less.", "eV": {"r²SCAN+rVV10": 0.43, "CCSD(T) on a cluster": 0.34, "HSE06-D3(BJ)": 0.36, "rev-vdW-DF2": 0.38, "RPBE": 0.16, "ωB97M-V on a cluster": 0.36}, "agreement": "The slab's 3 methods with dispersion agree on the sign, and span 0.07 eV, or 16% of r²SCAN+rVV10's value. RPBE, without dispersion, has the same sign as r²SCAN+rVV10.", "zero_point_term_to_add_eV": {"r²SCAN+rVV10": -0.09}}], "rate_constants": {"about": "log₁₀ of rates in s⁻¹ over one saddle at one site, by harmonic transition-state theory. Each takes its method's energies, and r²SCAN+rVV10's quantum vibrations of the atoms that the zero-point terms cover, with those under 50 cm⁻¹ raised to that. The spread is that of the methods with dispersion. It isn't the whole error, since tunnelling, other paths, anharmonic motion and the other atoms' entropy are left out. None is given where a barrier is too low for the theory, or from a molecule that the method binds by under 3kT. They haven't been checked against measurements, and aren't rates of growth or etching.", "tables": [{"of": "From the adsorbed complex over the saddle. The molecule can desorb instead, so this doesn't rank gases by how readily they react. The products lie above this saddle, so the whole step can be far slower.", "rates": [{"celsius": 25, "log10_per_second": {"r²SCAN+rVV10": -7.5, "CCSD(T) on a cluster": -11.7, "HSE06-D3(BJ)": -10.2, "rev-vdW-DF2": -6.8, "RPBE": -12.2, "ωB97M-V on a cluster": -9.5}, "spread_in_decades": 4.9}, {"celsius": 250, "log10_per_second": {"r²SCAN+rVV10": 0.3, "CCSD(T) on a cluster": -2.1, "HSE06-D3(BJ)": -1.2, "rev-vdW-DF2": 0.8, "RPBE": -2.4, "ωB97M-V on a cluster": -0.8}, "spread_in_decades": 2.9}, {"celsius": 600, "log10_per_second": {"r²SCAN+rVV10": 4.5, "CCSD(T) on a cluster": 3.0, "HSE06-D3(BJ)": 3.5, "rev-vdW-DF2": 4.7, "RPBE": 2.8, "ωB97M-V on a cluster": 3.8}, "spread_in_decades": 1.7}]}, {"of": "Backwards from the path's end over the saddle. The molecule can desorb instead, so this doesn't rank gases by how readily they react.", "rates": [{"celsius": 25, "log10_per_second": {"r²SCAN+rVV10": 8.9, "CCSD(T) on a cluster": 6.0, "HSE06-D3(BJ)": 8.9, "rev-vdW-DF2": null, "RPBE": null, "ωB97M-V on a cluster": 8.0}}, {"celsius": 250, "log10_per_second": {"r²SCAN+rVV10": 10.0, "CCSD(T) on a cluster": 8.3, "HSE06-D3(BJ)": 10.0, "rev-vdW-DF2": null, "RPBE": null, "ωB97M-V on a cluster": 9.4}}, {"celsius": 600, "log10_per_second": {"r²SCAN+rVV10": 10.5, "CCSD(T) on a cluster": 9.5, "HSE06-D3(BJ)": 10.4, "rev-vdW-DF2": null, "RPBE": null, "ωB97M-V on a cluster": 10.1}}]}]}, "notes": ["Where two minima follow each other on the path, the saddle between them wasn't located. They can differ in conformation or in bonding.", "Si81–O85 parted between intermediate 1 and the path's end, along a rough scan that rose by 0.01 eV at most and stayed below the highest saddle."], "states": {"about": "All of these are r²SCAN+rVV10's, unless a key names another method. An atom's number is its place in the cell, and a bonded neighbour is any atom within about 1.3 times the sum of the covalent radii, which at a saddle can be a mere contact. Energies count from the surface before the step, with any arriving gas far away. An imaginary wavenumber is from DFT's curvature along a direction that the optimiser's model gave, so its size is roughly a lower limit. Stiff vibrations are the harmonic ones above 1300 cm⁻¹, of the atoms around the reacting bonds alone. A slab's gap and edges are those of the whole thin slab at its k-points, surface states and underside included, so they aren't the material's own. Where a molecule has no bound empty level, its LUMO is a state of its box. The dipole is the whole cell's, and is positive where its positive end is on top. Bader's charges are from VASP's smooth valence density, in basins that critic2 found, and in tests lay up to 0.23 e from those of our DFT code (about 6% of Si's, and 10% of H's). ", "in_order": [{"state": "the surface before the step", "is": "a minimum", "lengths_Å": {"Si81–O85": 1.62}, "bonded_neighbours_Å": {"Si81": "O78 1.61, O117 1.62, O85 1.62, O57 1.62", "O85": "Si61 1.61, Si81 1.62"}, "bader_charges_e": {"Si81": 3.24, "O85": -1.62}, "gap_eV": {"r²SCAN+rVV10": 6.24, "HSE06-D3(BJ)": 6.95}, "band_edges_from_the_vacuum_eV": {"r²SCAN+rVV10": {"highest_filled": -6.72, "lowest_empty": -0.48}, "HSE06-D3(BJ)": {"highest_filled": -7.59, "lowest_empty": -0.64}}, "dipole_e_Å": 0.73, "angles_deg": {"Si81–O85–Si61": 139}}, {"state": "the first arriving gas", "is": "a molecule of HF", "lengths_Å": {"F137–H138": 0.92}, "stiff_vibrations_per_cm": [4055], "bonded_neighbours_Å": {"F137": "H138 0.92", "H138": "F137 0.92"}, "bader_charges_e": {"F137": -0.77, "H138": 0.77}, "homo_lumo_gap_eV": {"r²SCAN+rVV10": 9.72, "HSE06-D3(BJ)": 10.73}}, {"state": "the second arriving gas", "is": "a molecule of HF", "lengths_Å": {"F139–H140": 0.92}, "stiff_vibrations_per_cm": [4055], "bonded_neighbours_Å": {"F139": "H140 0.92", "H140": "F139 0.92"}, "bader_charges_e": {"F139": -0.77, "H140": 0.77}, "homo_lumo_gap_eV": {"r²SCAN+rVV10": 9.72, "HSE06-D3(BJ)": 10.73}}, {"state": "the adsorbed complex", "is": "a minimum off the path, the lowest that was found with the gas whole, which may lie at another site", "energy_eV": -1.05, "lengths_Å": {"F139–H138": 1.59, "F137–H138": 0.95, "F139–H140": 0.99, "H140–O117": 1.47, "F139–O117": 2.45}, "stiff_vibrations_per_cm": [2793, 3521], "bonded_neighbours_Å": {"O117": "C121 1.44, Si81 1.64", "F137": "H138 0.95", "H138": "F137 0.95", "F139": "H140 0.99", "H140": "F139 0.99"}, "bader_charges_e": {"O117": -1.38, "F137": -0.82, "H138": 0.79, "F139": -0.8, "H140": 0.76, "sum over the atoms from the gas": -0.07}, "gap_eV": {"r²SCAN+rVV10": 6.16, "HSE06-D3(BJ)": 7.18}, "dipole_e_Å": 0.2}, {"state": "the path's start", "is": "a minimum", "energy_eV": -0.89, "lengths_Å": {"Si81–F137": 4.08, "F139–H138": 1.66, "O85–H140": 1.63, "F137–H138": 0.94, "F139–H140": 0.96, "Si81–O85": 1.64}}, {"state": "the saddle", "is": "a saddle", "energy_eV": 0.1, "lengths_Å": {"Si81–F137": 2.01, "F139–H138": 1.12, "O85–H140": 1.07, "F137–H138": 1.16, "F139–H140": 1.34, "Si81–O85": 1.77}, "angles_deg": {"H138–F137–Si81": 108, "O85–Si81–F137": 79, "F137–H138–F139": 160, "H140–F139–H138": 80, "F139–H140–O85": 163, "Si81–O85–H140": 111}, "imaginary_wavenumber_per_cm": 303, "stiff_vibrations_per_cm": [1393, 1743, 2260], "bonded_neighbours_Å": {"Si81": "O117 1.62, O78 1.62, O57 1.66, O85 1.77, F137 2.01", "O85": "H140 1.07, Si61 1.69, Si81 1.77", "F137": "H138 1.16, Si81 2.01", "H138": "F139 1.12, F137 1.16", "F139": "H138 1.12", "H140": "O85 1.07"}, "bader_charges_e": {"Si81": 3.24, "O85": -1.57, "F137": -0.81, "H138": 0.74, "F139": -0.77, "H140": 0.71}, "gap_eV": {"r²SCAN+rVV10": 6.16, "HSE06-D3(BJ)": 7.01}, "dipole_e_Å": 0.57}, {"state": "intermediate 1", "is": "a minimum", "energy_eV": 0.0, "lengths_Å": {"Si81–F137": 1.74, "F139–H138": 0.96, "O85–H140": 0.99, "F137–H138": 1.51, "F139–H140": 1.68, "Si81–O85": 1.91}}, {"state": "the path's end", "is": "a minimum", "energy_eV": -0.15, "lengths_Å": {"Si81–F137": 1.62, "F139–H138": 0.94, "O85–H140": 0.97, "F137–H138": 1.68, "F139–H140": 1.86, "Si81–O85": 2.75}, "stiff_vibrations_per_cm": [3656, 3736], "bonded_neighbours_Å": {"Si81": "O57 1.60, O117 1.61, O78 1.61, F137 1.62", "O85": "H140 0.97, Si61 1.61", "F137": "Si81 1.62", "H138": "F139 0.94", "F139": "H138 0.94", "H140": "O85 0.97"}, "bader_charges_e": {"Si81": 3.25, "O85": -1.47, "F137": -0.85, "H138": 0.8, "F139": -0.81, "H140": 0.67}, "gap_eV": {"r²SCAN+rVV10": 6.22, "HSE06-D3(BJ)": 6.94}, "dipole_e_Å": 0.72}, {"state": "the surface after the step", "is": "a minimum", "lengths_Å": {"Si81–F137": 1.6, "O85–H140": 0.96, "Si81–O85": 2.83}, "stiff_vibrations_per_cm": [3848], "bonded_neighbours_Å": {"Si81": "F137 1.60, O57 1.61, O117 1.61, O78 1.62", "O85": "H140 0.96, Si61 1.61", "F137": "Si81 1.60", "H140": "O85 0.96"}, "bader_charges_e": {"Si81": 3.25, "O85": -1.46, "F137": -0.85, "H140": 0.67}, "gap_eV": {"r²SCAN+rVV10": 6.16, "HSE06-D3(BJ)": 6.85}, "band_edges_from_the_vacuum_eV": {"r²SCAN+rVV10": {"highest_filled": -6.63, "lowest_empty": -0.46}, "HSE06-D3(BJ)": {"highest_filled": -7.49, "lowest_empty": -0.64}}, "dipole_e_Å": 0.78}, {"state": "the leaving gas", "is": "a molecule of HF", "lengths_Å": {"F139–H138": 0.92}, "stiff_vibrations_per_cm": [4051], "bonded_neighbours_Å": {"H138": "F139 0.92", "F139": "H138 0.92"}, "bader_charges_e": {"H138": 0.76, "F139": -0.76}, "homo_lumo_gap_eV": {"r²SCAN+rVV10": 9.72, "HSE06-D3(BJ)": 10.73}}]}, "structures": {"about": "Positions in Å of the reacting groups and the atoms that hold them, with the vacuum along +z. The minima and saddles are r²SCAN+rVV10's. The slab is periodic in its plane, so two bonded atoms may be printed a cell apart.", "the path's start": "O57 5.35 11.05 11.73; Si61 7.50 13.99 11.79; O78 3.91 13.10 12.39; Si81 5.21 12.23 12.82; O85 6.54 13.20 12.85; O117 5.17 11.75 14.34; F137 5.21 14.02 16.49; H138 6.01 13.71 16.09; F139 7.42 13.40 15.27; H140 7.10 13.24 14.38", "the saddle": "O57 5.50 11.34 11.59; Si61 7.56 14.00 11.76; O78 3.92 13.14 12.40; Si81 5.14 12.23 12.94; O85 6.67 13.12 12.90; O117 5.01 10.97 13.94; F137 4.96 13.38 14.58; H138 6.00 13.46 15.09; F139 7.12 13.46 15.22; H140 7.05 13.28 13.89", "the path's end": "O57 5.52 11.20 11.80; Si61 7.64 14.11 11.69; O78 3.80 12.99 12.50; Si81 4.68 11.74 13.05; O85 6.74 13.55 12.91; O117 3.80 10.51 13.60; F137 5.41 12.17 14.43; H138 6.84 12.41 15.27; F139 7.64 12.87 15.45; H140 7.20 13.51 13.76"}, "run_times": ["search for the lowest product with the learned potential PET-MAD and D3(BJ), 2 runs (138 to 140 atoms): 733 to 982 s each on 16 vCPUs (AMD EPYC).", "search for the step's paths with the learned potential PET-MAD and D3(BJ) (140 atoms): 5,320 s on 16 vCPUs (AMD EPYC).", "starts for a second search with the learned potential PET-MAD and D3(BJ) (140 atoms): 764 s on 8 vCPUs (AMD EPYC).", "searches for saddles and their ends with a learned potential, and not DFT (140 atoms): 92 s on one shared H100.", "single points on a second search's paths with the learned potential PET-MAD and D3(BJ) (140 atoms): 127 s on 4 vCPUs (Intel Xeon).", "first guesses at the step's saddles with the learned potential PET-MAD and D3(BJ) (138 atoms): 774 s on 16 vCPUs (AMD EPYC).", "relaxations with a learned potential, and not DFT (138 atoms): 35 s on one shared H100.", "checks of the proposed structures with the learned potential PET-MAD and D3(BJ) (138 atoms): 44 s on 8 vCPUs (AMD EPYC).", "search for adsorbed complexes with the learned potential PET-MAD and D3(BJ), 2 runs (140 atoms): 930 to 951 s each on 16 vCPUs (AMD EPYC).", "single points of a molecule or a capped cluster in HSE06-D3(BJ), ωB97M-V, r²SCAN+rVV10, in a triple-zeta basis, in PySCF, 7 runs (2 to 16 atoms): 9 to 125 s each on 8 vCPUs (AMD EPYC).", "CCSD(T) of a molecule or a capped cluster in a triple-zeta basis, with MP2 in a quadruple-zeta one, in PySCF, 3 runs (2 to 12 atoms): 7 to 113 s each on 8 vCPUs (AMD EPYC, Intel Xeon).", "CCSD(T) of a molecule or a capped cluster in a triple-zeta basis, with MP2 in a quadruple-zeta one, in PySCF, 4 runs (14 to 16 atoms): 252 to 550 s each on 16 vCPUs (AMD EPYC, Intel Xeon)."]}